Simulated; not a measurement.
{"formula": "MgAl2Te4", "space_group": "I-4", "property": "spin–orbit splittings at the band edges", "method": {"name": "r²SCAN with spin–orbit coupling", "program": "dft", "known_error": "In our tests on 11 semiconductors with no atom heavier than tellurium, r²SCAN's split-off energies were typically 5% under the measured ones (in Carrier and Wei, arXiv:cond-mat/0403409), while its gaps are usually too narrow, and its spin splittings have had only one test against measurement (Sakano et al., arXiv:1205.3005)."}, "notes": ["The bands, and so the gap, were made self-consistent with spin–orbit coupling, with no atom moved.", "Coordinates of k are in the reciprocal axes of the conventional cell.", "The remaining notes are on the crystal's structure and ground state.", "The gap in r²SCAN+rVV10 is typically 20 to 30% too narrow, by our tests.", "With spin–orbit coupling a gap in r²SCAN+rVV10 is usually too narrow, so it needn't be nearer the real one than the gap without."], "caution": "The crystal's structure or ground state is in some doubt; see the notes after the results.", "structure": {"cell": {"a": 6.194, "c": 11.756}, "sites": [["Mg", "2a", 0, 0, 0], ["Al", "2b", 0, 0, 0.5], ["Al", "2c", 0, 0.5, 0.25], ["Te", "8g", 0.23, 0.2462, 0.6359]], "relaxed_in": "r²SCAN+rVV10", "starting_structure": "a calculated one, made by putting other elements into a structure from the Materials Project or the Crystallography Open Database and relaxing it with the learned potential PET-OMat"}, "values": {"r²SCAN_gap_without_the_coupling_eV": 2.61, "r²SCAN_gap_with_the_coupling_eV": 2.35, "valence_top_at": "near k = (0.04, 0.02, 0.02)", "conduction_bottom_at": "zone-boundary point k = (0, 0, 1)", "valence_spin_splitting_meV": 24, "valence_spin_splitting_coefficient_α_eV_Å": 0.05, "conduction_spin_splitting_meV": 0, "conduction_spin_splitting_coefficient_α_eV_Å": 0.06}, "ground_state": {"method": "r²SCAN+rVV10", "program": "dft", "energy_above_hull_meV_per_atom": 0, "magnetic_order": "none"}, "notes_on_the_results": {"notes": ["Without the coupling, neither edge is a threefold level that lies clear of the other bands, so no split-off energy is given.", "Spins at the valence edge: the band's two branches lie 24 meV apart. The edge lies 0.049 Å⁻¹ from Γ, where time reversal makes them meet, and 2.8 meV higher than the band there. Near Γ they part by 2αk, with a linear coefficient α of 0.05 eV Å across [0 0 1] and next to nothing along it. The two branches carry next to no spin. What they have is about 2% of a full spin, and its share on one axis, 50%, doesn't count.", "Spins at the conduction edge: the band's two branches lie within 1 meV of each other. Near the zone-boundary point k = (0, 0, 1) they part by 2αk, with a linear coefficient α of 0.06 eV Å across [0 0 1] and next to nothing along it. The spins turn the opposite way to k as k goes round the point, in Dresselhaus's pattern. Their component along any one axis makes up at most 50% of their squared length, with each direction of k weighted by its splitting squared. Rashba's pattern makes up 0% of the spins' squared length, with the same weights.", "The remaining notes are on the crystal's structure and ground state.", "Learned potentials relaxed some other structures of this formula and put them higher, and DFT didn't calculate them, so one may still be lower."]}, "run_times": {"this_property": ["r²SCAN single point, 2 runs (7 atoms): 8 s (4×4×4 k-mesh) and 15 s (200 k-points) on 4 vCPUs (AMD EPYC).", "r²SCAN single point with band energies, 5 runs (7 atoms, 4×4×4 k-mesh): from 10 s (bands at 15 k-points) to 19 s (bands at 56 k-points) on 4 vCPUs (AMD EPYC), summing to 69 s.", "r²SCAN+SOC single point with band energies (7 atoms, 4×4×4 k-mesh, with a search for the band edges over many further k-points): 19 s on 16 vCPUs (AMD EPYC).", "Together these used 11 vCPU-minutes."]}}